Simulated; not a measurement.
{"formula": "WSi2", "space_group": "I4/mmm", "property": "electron–phonon coupling and superconductivity", "method": {"name": "Harmonic phonons and their coupling to the electrons by linear response in r²SCAN, without spin–orbit coupling, and then the isotropic Eliashberg equations, with an assumed μ* of 0.13, the conventional value (arXiv:cond-mat/9604124), which we take at the phonons' root mean square energy", "program": "dft", "known_error": "In our tests on 39 superconductors it gave 0.3 to 5.5 times the measured transition temperature, and typically 1.3 times, on 20 its λ was typically 1.5 times the value inferred from experiment, and a few metals that hardly superconduct, or don't, got transitions of up to 12 K."}, "notes": ["The mesh of phonons stands for a supercell 12 Å wide. The electrons' smearing of 0.4 eV, with which the phonons were calculated, can hide a weak charge-density wave.", "Spin–orbit coupling is left out, which may matter with W.", "A transition temperature of zero means that none was found down to 0.1 K."], "caution": "The crystal's structure or ground state is in some doubt; see the notes after the results.", "values": {"electron_phonon_coupling_lambda": 0.08, "lambda_by_the_element_that_moves": {"W": 0.04, "Si": 0.04}, "three_lowest_branches_share_of_lambda_percent": 52, "most_strongly_coupled_share_of_the_zone_that_gives_half_of_lambda_percent": 11, "superconducting_temperature_K": 0.0, "superconducting_temperature_at_other_mu_star_K": {"0.10": 0, "0.16": 0}, "superconducting_temperature_anisotropic_K": 0.0, "sommerfeld_coefficient_with_phonon_enhancement_mJ_per_K2_per_mol_of_formula_units": 0.49, "states_of_both_spins_at_fermi_level_per_eV_per_atom": 0.06, "plasma_energy_eV": 2.7, "root_mean_square_fermi_speed_1e6_m_per_s": 0.77, "coupling_weighted_logarithmic_mean_phonon_energy_meV": 25, "coupling_weighted_root_mean_square_phonon_energy_meV": 32, "lambda_times_mean_square_phonon_energy_meV2": 82, "phonon_energy_below_which_half_of_lambda_lies_meV": 24, "highest_phonon_energy_meV": 58}, "measured": ["The measured resistivity is 11.2 μΩ cm, along c, at 300 K, on a single crystal (Koster et al., Chemistry of Materials, 2023).", "The measured resistivity is 14.3 μΩ cm, in the basal plane, at 300 K, on a single crystal (Koster et al., Chemistry of Materials, 2023).", "A measured resistivity includes scattering by defects, and in a magnet by spins.", "Measured: plasma energy 1.8 eV (along c, optical).", "Measured: plasma energy 1.7 eV (in the basal plane, optical)."], "structure": {"cell": {"a": 3.212, "c": 7.803}, "sites": [["W", "2a", 0, 0, 0], ["Si", "4e", 0, 0, 0.3349]], "relaxed_in": "r²SCAN", "starting_structure": "a measured one from the Crystallography Open Database"}, "ground_state": {"method": "r²SCAN", "program": "dft", "energy_above_hull_meV_per_atom": 0, "magnetic_order": "none"}, "notes_on_the_results": {"notes": ["With an eighth of the points on the mesh for the Fermi surface, λ comes out 1% lower. The full mesh's density of states is within 3% of the converged one. The phonons' own mesh wasn't refined. The phonons were calculated directly at only some of the wavevectors that would double the primitive cell, so an instability there could be missed. They are only interpolated at q = (0.5, 0, 0.5) in the reciprocal axes of the cell that is given.", "The remaining notes are on the crystal's structure and ground state.", "Learned potentials relaxed some other structures of this formula and put them higher, and DFT didn't calculate them, so one may still be lower."]}, "run_times": {"this_property": ["r²SCAN single point (3 atoms, 200 k-points): 1 s on 4 vCPUs (AMD EPYC).", "r²SCAN relaxation (3 atoms, 972 k-points, 3 steps): 11 s on 4 vCPUs (Intel Xeon).", "r²SCAN relaxation (3 atoms, 5,400 k-points, 4 steps): 8 s on 16 vCPUs (AMD EPYC).", "r²SCAN DFPT electron–phonon coupling with its ground state, Boltzmann resistivity and Eliashberg equations (3 atoms, 864 k-points, 32-point q-mesh, 16,384-point fine k- and q-mesh): 8.2 min on 16 vCPUs (AMD EPYC).", "Together these used 2.2 vCPU-hours."]}}